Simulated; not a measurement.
{"formula": "YCuZn", "space_group": "C2/m", "property": "electric field gradients and quadrupole couplings", "method": {"name": "r²SCAN", "program": "dft", "known_error": "In our tests on 74 crystals, 83 quadrupole couplings of various elements lay typically 10% from the measured ones, and within 25% four times in five, though small ones can be far off."}, "notes": ["The gradients are for atoms at rest. Vzz is the tensor's principal value of largest size. A coupling is the size of eQVzz/h, for the isotope's tabulated quadrupole moment Q (Stone, IAEA, INDC(NDS)-0833, 2021)."], "caution": "Some of these results are doubtful; see the notes after them.", "structure": {"cell": {"a": 9.69, "b": 4.35, "c": 6.935, "beta": 130.47}, "sites": [["Y", "4i", 0.0487, 0, 0.2981], ["Cu", "4i", 0.3417, 0, 0.2914], ["Zn", "4i", 0.3289, 0, 0.8911]], "relaxed_in": "r²SCAN", "starting_structure": "a calculated one from the Alexandria database"}, "values": {"sites": {"Y": {"Vzz_1e21_V_per_m2": 2.18, "asymmetry": 0.04}, "Cu": {"Vzz_1e21_V_per_m2": 5.67, "asymmetry": 0.03, "Vzz_axis": "at 74° to its shortest bond (to Cu)", "isotope": "63Cu", "quadrupole_coupling_size_MHz": 30.2, "highest_NQR_line_MHz": 15.1}, "Zn": {"Vzz_1e21_V_per_m2": 3.65, "asymmetry": 0.28, "isotope": "67Zn", "quadrupole_coupling_size_MHz": 10.8, "highest_NQR_line_MHz": 3.19}}}, "ground_state": {"method": "r²SCAN", "program": "dft", "energy_above_hull_meV_per_atom": 6, "magnetic_order": "none"}, "notes_on_the_results": {"notes": ["By Löwdin's projections, Cu's d orbitals hold 9.73 electrons, and dxy + dx²−y² − (dxz + dyz)/2 − dz² is +0.01, with z along the axis of Vzz. These counts move charge from anions to cations, so they compare only between sites with like neighbours, and to about 0.03 electron. A positive imbalance makes Vzz more positive, but uneven p orbitals, which aren't counted, often outweigh it.", "At Y and Zn, a coarser mesh of k-points may change the gradient by up to a quarter, or by 0.04 × 10²¹ V/m² where it is small."]}, "run_times": {"this_property": ["r²SCAN single point with electric field gradients, 2 runs (6 atoms): 16 s (1,680 k-points) and 38 s (4,000 k-points) on 16 vCPUs (AMD EPYC).", "r²SCAN single point (6 atoms, 864 k-points): 40 s on 4 vCPUs (AMD EPYC).", "Together these used 17 vCPU-minutes."]}}